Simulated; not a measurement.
{"formula": "Sr2Pd4CuAs3", "space_group": "P-4m2", "property": "Bader charges", "method": {"name": "r²SCAN, with Bader's analysis of the density", "program": "our DFT code", "known_error": "In our tests on over 100 crystals, our DFT code's and VASP's mean charges of an element differed by 0.01 e in the median, and by about 0.3 e at most, in perchlorates, where our DFT code's match a calculation with all the electrons."}, "notes": ["Sites are numbered by element in the order of the structure's list, and are given only where an element's atoms differ by 0.05 e or more.", "A Bader charge is not an oxidation state: in a salt it's usually smaller, and in an alloy it also counts how the atoms share the space.", "Our own script averages the atoms' charges, and gives any maximum of the density on a bond between two like atoms of a non-metal or metalloid to those atoms.", "Electrons between the atoms, as in an electride, count as an atom's unless the density has a maximum there."], "values": {"mean_charges_e": {"Sr": 1.43, "Pd": -0.43, "Cu": 0.05, "As": -0.4}, "charges_of_unlike_sites_e": {"Pd1": -0.3, "Pd2": -0.31, "Pd3": -0.55}, "mean_basin_volumes_Å3": {"Sr": 18.0, "Pd": 20.1, "Cu": 14.9, "As": 20.9}}, "structure": {"cell": {"a": 4.4, "c": 10.024}, "sites": [["Sr", "2g", 0, 0.5, 0.2532], ["Pd", "1a", 0, 0, 0], ["Pd", "1b", 0.5, 0.5, 0], ["Pd", "2g", 0, 0.5, 0.6191], ["Cu", "1c", 0.5, 0.5, 0.5], ["As", "1d", 0, 0, 0.5], ["As", "2g", 0, 0.5, 0.8677]], "relaxed_in": "r²SCAN", "starting_structure": "a calculated one from the Alexandria database"}, "ground_state": {"method": "r²SCAN", "program": "our DFT code", "energy_above_hull_meV_per_atom": 46, "magnetic_order": "none"}, "run_times": {"this_property": ["Our DFT code, r²SCAN single point with Bader charges (10 atoms, 486 k-points): 71 s on 4 vCPUs (AMD EPYC)."]}}